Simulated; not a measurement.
{"formula": "Y2Rh5Zn2Ga", "space_group": "P4/mbm", "property": "optical response and colour of a metal", "method": {"name": "r²SCAN", "program": "dft", "known_error": "In our tests on 21 metals, its reflectance near 633 nm missed the measured one by 4 percentage points in the median, but by 19 to 28 in copper, TiN and AuAl₂, and in an earlier test by 38 in VN."}, "notes": ["The spectrum is that of independent particles, without local fields or spin–orbit coupling. The free electrons' damping isn't calculated, but taken as 0.1 eV. The transitions between bands are smeared by 0.1 eV, and their lifetimes, which would smooth peaks and dips, are left out.", "A reflectance is a flat surface's at normal incidence, and the colour is that of its mirror reflection in daylight. They and ε are means over polarisations. The film is free-standing and has that mean ε, and the sunlight is AM1.5G. The sphere is far smaller than the wavelength, and a value for a range is a mean over photon energy.", "The lowest plasmon is taken as the first energy at which ε₁ rises through zero with an ε₂ under 2, or under 5 if that zero is sharp. The strongest peak of energy loss can lie far higher. Over 8 eV ε₁ often grazes zero, so the plasmon can be many eV wide, and another zero could have counted. Its energy hasn't been tested against measurement."], "values": {"unscreened_plasma_energy_of_free_electrons_eV": 3.96, "least_unscreened_plasma_energy_over_polarisations_eV": 3.18, "polarisation_of_plasmon_and_onset": "along c", "lowest_plasmon_eV": 12.24, "interband_onset_eV": null, "reflectance_percent": {"450 nm": 45, "550 nm": 54, "633 nm": 58, "650 nm": 58}, "permittivity_at_633_nm": {"ε1": -4.4, "ε2": 18}, "interband_ε2": {"0.5 eV": 74, "0.75 eV": 36, "1 eV": 20, "1.25 eV": 23, "1.5 eV": 28, "2 eV": 17, "3 eV": 11, "5 eV": 9.1}, "plasmonic_quality_−ε1/ε2_at_633_nm": 0.25, "colour_CIELAB": {"L*": 78, "a*": 1, "b*": 9, "C*": 9}, "sunlight_absorbed_by_an_opaque_piece_percent": 41, "daylight_through_a_10_nm_film_percent": 30, "width_of_hyperbolic_range_eV": 0.0, "absorption_of_a_small_sphere_in_water_um2_per_um3": {"400 to 700 nm": 19, "700 to 1350 nm": 5.3}, "mean_interband_ε2_from_800_to_2500_nm": 32}, "structure": {"cell": {"a": 9.599, "c": 3.522}, "sites": [["Y", "4g", 0.1732, 0.6732, 0], ["Rh", "2c", 0, 0.5, 0.5], ["Rh", "8j", 0.0647, 0.1987, 0.5], ["Zn", "4g", 0.3735, 0.8735, 0], ["Ga", "2a", 0, 0, 0]], "relaxed_in": "r²SCAN", "starting_structure": "a calculated one from the Alexandria database"}, "ground_state": {"method": "r²SCAN", "program": "dft", "energy_above_hull_meV_per_atom": 69, "magnetic_order": "none"}, "notes_on_the_results": {"notes": ["The free electrons' plasma energy is 3.96 eV (3.2 across c and 5.2 along c). The plasmon is given for light polarised along c, where the crystal conducts best. That polarisation's ε₁ first rises through zero at 3.24 eV, but with an ε₂ of 8.3 that is too damped to count as a plasmon. The lowest zero that is sharp, or has little loss, is the plasmon at 12.24 eV.", "Up to 8 eV, the mean ε₂ of the transitions between bands has a local peak of 29 at 1.4 eV. For light polarised along c, the ε₂ of the transitions between bands is already over 1 at 0.3 eV, the lowest energy that is looked at, so no onset is given. A clear window, in which it stays under 1 just above the plasmon, is looked for only where the plasmon lies under 5 eV.", "At 633 nm, by axis, ε is −0.45 + 18i across c and −12 + 16i along c. Depending on the polarisation, it reflects 53% across c and 69% along c, a contrast of 16 points.", "The absorption of a small sphere of it in water has no strong, clear peak between 0.5 and 5 eV, but rises to 59 μm² per μm³ by 5 eV. The sphere's plasmon needs ε₁ near −3.5 and a small ε₂.", "From 2.51 eV to 3.24 eV, ε₁ is negative for one polarisation and positive for another, and that is the widest of several such stretches. But to count as hyperbolic it has to be larger in size than ε₂ in both, and no such range is 0.05 eV wide. Within that stretch it comes nearest at 3.07 eV, where ε is 2.3 + 12i across c and −1.7 + 8.8i along c."]}, "run_times": {"this_property": ["r²SCAN single point with independent-particle optics (20 atoms, 192 k-points, 96-point k-mesh for the optics, 315 bands, k·p interpolation between the k-points): 12 min on 4 vCPUs (Intel Xeon)."]}}